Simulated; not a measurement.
{"property": "hyperfine couplings of a paramagnetic defect, as ESR and ENDOR would see them", "host": "monoclinic HfO₂", "formula": "HfO2", "defect": "In on a site of Hf next to In on a site of Hf", "symbol": "In_Hf–In_Hf", "charge": -1, "spin_S": "1/2", "method": "Every coupling is calculated by DFT, and not measured, in the plane-wave PAW program VASP 6.6.1 (a patched build), with the tensors as in Szász, Hornos, Marsman and Gali (Phys. Rev. B 88, 075202). Each is under its method's name: the screened hybrid HSE06; DD-PBE0, an unscreened hybrid with a share of 1/ε∞ = 0.22 of exact exchange (with ε∞ from r²SCAN in our DFT code); the meta-GGA r²SCAN; or the GGA PBEsol. With less exact exchange a trapped carrier tends to spread further. The cell has 144 sites, on r²SCAN's lattice from our DFT code, with the Γ point alone, a cutoff of 400 eV and the PAW files Hf_sv, In_d and O. The starting structure and the spin came from an earlier search over sites, shapes and spins, in r²SCAN and HSE06 in our DFT code. HSE06 relaxed it at that spin, aiming at forces under 0.05 eV/Å. Each method was then made self-consistent at that one structure and spin, from HSE06's orbitals. The contact term includes VASP's perturbative term for the core's polarisation at O, which VASP finds with a GGA's potential in every method. It leaves out the frozen core's polarisation at Hf and In. No quadrupole coupling is given for Hf, as the field gradient there depends too much on the PAW file or on spin–orbit coupling. The calculation is scalar-relativistic, with no spin–orbit coupling, and so has no g shift and no orbital term. It has no vibrations either. Nuclear spins, moments and abundances are from EasySpin's table, after Stone (IAEA INDC(NDS)-0658 and 0650).", "lab_check": "For nuclei other than transition-metal guests' own, the method passed its check against 73 measured couplings of 45 centres: HSE06's median error in a coupling's size was 7%, with 65 within 30%. DD-PBE0's was 7%, r²SCAN's 10% and PBEsol's 19%. HSE06's median error in 16 measured quadrupole couplings' sizes was 8%, and 58 of 71 centres had the point group of their source's model. Signs weren't checked, and many of the measured values were read from abstracts or from others' tables. Another 8 measured centres have no finished calculation.", "known_error": "In tests in HSE06 on a few centres, the largest coupling of the atom with the most spin changed by up to 7% in a cell twice as large (5 centres, in SiC, AlN, Si₃N₄ and HfO₂), by up to 3% with a higher cutoff and finer grids (9 centres), and by under 1% when relaxed further (10). In the first two of those tests, weaker couplings changed by up to 11% and 6%. All of those were at the Γ point. For five more centres in smaller cells of InGaZnO₄, In₂O₃ and ZnO, three of them at a mean-value point, the higher cutoff and finer grids changed none by over 4%. In narrower gaps the spin reaches further, and the errors are larger: for Se⁺ in Si, in PBEsol, 512 sites on a mesh changed the nearest Si's coupling by about 20%, and a weaker one by over a factor of two. Each PAW file was tested on a few small radicals or free ions, against all-electron X2C in PySCF in the same functional, with the coupling's operator by our own code. Each isotope below has VASP's error in a for the worst test with s-like spin, and for the worst with pure p or d spin, whose a comes from polarisation alone, where there was such a test. Those errors are percentages of the all-electron HSE06 value, and a positive one lies on the side away from zero. With p or d spin, much of r²SCAN's and PBEsol's difference from HSE06 in a is this error in the core's treatment, so b and the atoms' spins compare the functionals more fairly. The field gradients weren't tested in that way. Quadrupole couplings of B, Zn, Ga, Ge and In may be somewhat off. Searching 61 defects again, with three times the random moves, found a lower state at 7 of their 183 stable charges (4%).", "definitions": "Couplings are for H = S·A·I, with the state's whole spin S, and include the sign of the isotope's magnetic moment. The isotropic part a is the contact term. The axial part b is half of the dipolar principal value of largest size, so an axial tensor has a + 2b along its axis and a − b across it. At g = 2, 28.0 MHz splits a line by 1 mT. Vzz is the electric field gradient's principal value of largest size, and η is |Vxx − Vyy|/|Vzz|. In the methods other than HSE06, b and Vzz are from the principal values whose axes lie nearest to HSE06's. An atom's spin is the net spin, in electrons, of all the space that is nearer to it than to any other atom, so a vacancy's is shared among its neighbours. The parts by angular momentum are those within its PAW sphere, which misses much of a diffuse orbital and can take in some of a neighbour's. Places are in Å from the defect's middle. They and the axes are in the Cartesian frame of the primitive cell below. A small v is a vacancy.", "notes": ["In the search this charge was never the lowest, at any Fermi level in the gap, so it would be seen only out of equilibrium, as after light or irradiation."], "structure_in_HSE06": {"in_words": "One In lies on a 7-fold site of Hf, with 7 O at 2.11 to 2.31 Å. One In lies on a 7-fold site of Hf, with 7 O at 2.11 to 2.37 Å. Those two atoms are 3.57 Å apart.", "atoms_as_element_x_y_z_spin": ["In -0.24 -1.17 1.33 0.00", "In 0.24 1.17 -1.33 0.00", "O 1.60 -2.16 1.60 0.01", "O 1.41 -0.46 -1.99 0.04", "O 2.06 2.22 -0.97 0.00", "O -0.45 2.60 -2.76 0.00", "O -0.88 -2.60 -0.15 0.00", "O 1.10 0.41 0.63 0.86", "O 0.59 -0.35 3.21 0.03", "O -1.34 -2.68 2.54 0.00", "O -1.37 -0.01 -0.33 0.00", "O -1.82 0.07 2.34 0.00", "O -0.88 2.69 -0.08 0.00", "O -0.94 0.00 -3.02 0.00"]}, "spin_on_all_atoms_by_element": {"HSE06": {"Hf": -0.02, "In": -0.01, "O": 1.02}, "DD-PBE0": {"Hf": -0.02, "In": -0.01, "O": 1.02}, "r²SCAN": {"Hf": -0.02, "In": -0.01, "O": 1.03}, "PBEsol": {"Hf": -0.03, "In": -0.01, "O": 1.03}}, "isotopes": {"¹¹⁵In": {"I": "9/2", "γ/2π_MHz/T": 9.386, "Q_barn": 0.77, "natural_abundance_percent": 95.71, "tests_on_radicals": {"with s-like spin": {"all_electron_a_in_HSE06_MHz": 3007, "VASP's_error_percent": {"HSE06": -3, "r²SCAN": 0, "PBEsol": 1}}, "with pure p spin": {"all_electron_a_in_HSE06_MHz": -489, "VASP's_error_percent": {"HSE06": -3, "r²SCAN": 2, "PBEsol": -2}}, "VASP's_error_in_b_in_HSE06_percent": 0}}, "¹⁷O": {"I": "5/2", "γ/2π_MHz/T": -5.774, "Q_barn": -0.0256, "natural_abundance_percent": 0.038, "tests_on_radicals": {"with s-like spin": {"all_electron_a_in_HSE06_MHz": -275, "VASP's_error_percent": {"HSE06": 3, "r²SCAN": 15, "PBEsol": 6}}, "with pure p spin": {"all_electron_a_in_HSE06_MHz": -58.8, "VASP's_error_percent": {"HSE06": 5, "r²SCAN": 69, "PBEsol": 19}}, "VASP's_error_in_b_in_HSE06_percent": 2}}, "¹⁷⁷Hf": {"I": "7/2", "γ/2π_MHz/T": 1.728, "Q_barn": 3.37, "natural_abundance_percent": 18.6, "tests_on_radicals": {"with pure d spin": "none", "with s-like spin": {"all_electron_a_in_HSE06_MHz": 511, "VASP's_error_percent": {"HSE06": 10, "r²SCAN": 10, "PBEsol": 12}}, "VASP's_error_in_b_in_HSE06_percent": -7}}}, "about_the_shells": "No symmetry was imposed on the runs. The approximate point group has those of the crystal's operations that keep the nearby atoms within 0.07 Å (0.2 Å in a flexible network, if its bonds match), and the main spins and their couplings within 15%, in HSE06 or on a mesh if one was run. Spins and tensors are averaged over it, since the supercell and its k-point often have less symmetry than the defect. Where they split like nuclei by more than that, the group found is too low. A shell is the nuclei of one element that lie about as far from the defect's middle and whose principal values match within about 5% of the largest, by symmetry or by chance. Its values are their mean, and its place, neighbours and axis are those of one of them. Only the defect's own atoms, those with the most spin and the most strongly coupled are given, and none that lies nearly as close to the defect's image in the next cell. The values are for one frozen structure, whose spin can be gathered on fewer atoms than ESR finds. A real centre that hops or tunnels between like distortions shows their average, and one on another of the host's sites may differ.", "approximate_point_group": "C1", "shells": [{"nucleus": "¹¹⁵In", "count": 2, "role": "the defect's own", "place_Å": "-0.24 -1.17 1.33", "from_the_nearest_atom_with_the_most_spin_Å": 2.19, "neighbours": "7 O at 2.11 to 2.31 Å", "spin_on_each_atom": {"HSE06": -0.004, "DD-PBE0": -0.004, "r²SCAN": -0.004, "PBEsol": -0.003}, "spin_in_its_sphere_in_HSE06": {"s": -0.003, "p": -0.004}, "isotropic_a_MHz": {"HSE06": -69.9, "DD-PBE0": -69.7, "r²SCAN": -79.4, "PBEsol": -77.6}, "axial_b_MHz": {"HSE06": -1.36, "DD-PBE0": -1.3, "r²SCAN": -1.32, "PBEsol": -0.83}, "principal_values_in_HSE06_MHz": [-72.6, -69.0, -68.2], "axis_of_b_in_HSE06": "0.67 0.69 -0.27", "quadrupole_coupling_eQVzz/h_MHz": {"HSE06": 104, "DD-PBE0": 103, "r²SCAN": 93.5, "PBEsol": 85.2}, "η_in_HSE06": 0.46}, {"nucleus": "¹⁷O", "count": 1, "role": "the one with the most spin in HSE06", "place_Å": "1.10 0.41 0.63", "neighbours": "1 Hf at 2.12 Å and 2 In at 2.19 to 2.27 Å", "spin_on_each_atom": {"HSE06": 0.862, "DD-PBE0": 0.845, "r²SCAN": 0.748, "PBEsol": 0.566}, "spin_in_its_sphere_in_HSE06": {"s": 0.012, "p": 0.683}, "isotropic_a_MHz": {"HSE06": -45.0, "DD-PBE0": -42.9, "r²SCAN": -87.4, "PBEsol": -21.1}, "core's_part_of_a_in_HSE06_MHz": 108, "axial_b_MHz": {"HSE06": -126, "DD-PBE0": -124, "r²SCAN": -112, "PBEsol": -82.2}, "principal_values_in_HSE06_MHz": [-298, 81.5, 81.0], "axis_of_b_in_HSE06": "-0.44 0.59 0.68", "quadrupole_coupling_eQVzz/h_MHz": {"HSE06": -14.6, "DD-PBE0": -14.3, "r²SCAN": -12.5, "PBEsol": -8.29}, "η_in_HSE06": 0.23}, {"nucleus": "¹⁷O", "count": 1, "place_Å": "1.50 2.94 1.61", "from_the_nearest_atom_with_the_most_spin_Å": 2.74, "neighbours": "3 Hf at 2.04 to 2.15 Å", "spin_on_each_atom": {"HSE06": 0.05, "DD-PBE0": 0.053, "r²SCAN": 0.067, "PBEsol": 0.08}, "spin_in_its_sphere_in_HSE06": {"s": 0.002, "p": 0.045}, "isotropic_a_MHz": {"HSE06": -9.79, "DD-PBE0": -9.43, "r²SCAN": -12.8, "PBEsol": -6.28}, "core's_part_of_a_in_HSE06_MHz": 7.39, "axial_b_MHz": {"HSE06": -8.86, "DD-PBE0": -9.4, "r²SCAN": -11.4, "PBEsol": -12.6}, "principal_values_in_HSE06_MHz": [-27.5, -1.11, -0.74], "axis_of_b_in_HSE06": "0.41 0.91 0.02", "quadrupole_coupling_eQVzz/h_MHz": {"HSE06": -1.22, "DD-PBE0": -1.24, "r²SCAN": -1.32, "PBEsol": -1.31}, "η_in_HSE06": 0.71}, {"nucleus": "¹⁷O", "count": 1, "place_Å": "1.41 -0.46 -1.99", "from_the_nearest_atom_with_the_most_spin_Å": 2.78, "neighbours": "2 Hf at 2.01 to 2.13 Å and 1 In at 2.11 Å", "spin_on_each_atom": {"HSE06": 0.041, "DD-PBE0": 0.044, "r²SCAN": 0.063, "PBEsol": 0.078}, "spin_in_its_sphere_in_HSE06": {"s": 0.002, "p": 0.038}, "isotropic_a_MHz": {"HSE06": -9.67, "DD-PBE0": -9.38, "r²SCAN": -13.1, "PBEsol": -7.37}, "core's_part_of_a_in_HSE06_MHz": 6.06, "axial_b_MHz": {"HSE06": -7.47, "DD-PBE0": -7.97, "r²SCAN": -10.8, "PBEsol": -12.3}, "principal_values_in_HSE06_MHz": [-24.6, -2.34, -2.08], "axis_of_b_in_HSE06": "-0.22 0.11 0.97", "quadrupole_coupling_eQVzz/h_MHz": {"HSE06": -2.37, "DD-PBE0": -2.36, "r²SCAN": -2.18, "PBEsol": -1.97}, "η_in_HSE06": 0.79}, {"nucleus": "¹⁷⁷Hf", "count": 1, "place_Å": "2.85 1.59 0.88", "from_the_nearest_atom_with_the_most_spin_Å": 2.12, "neighbours": "7 O at 2.04 to 2.22 Å", "spin_on_each_atom": {"HSE06": -0.013, "DD-PBE0": -0.013, "r²SCAN": -0.014, "PBEsol": -0.011}, "spin_in_its_sphere_in_HSE06": {"s": -0.001, "p": -0.001, "d": -0.014}, "isotropic_a_MHz": {"HSE06": -20.1, "DD-PBE0": -19.7, "r²SCAN": -19.6, "PBEsol": -14.5}, "axial_b_MHz": {"HSE06": -0.77, "DD-PBE0": -0.73, "r²SCAN": -0.64, "PBEsol": -0.38}, "principal_values_in_HSE06_MHz": [-21.7, -19.8, -18.9], "axis_of_b_in_HSE06": "0.80 0.60 0.02"}, {"nucleus": "¹⁷O", "count": 1, "place_Å": "0.59 -0.35 3.21", "from_the_nearest_atom_with_the_most_spin_Å": 2.74, "neighbours": "2 Hf at 2.01 to 2.04 Å and 1 In at 2.22 Å", "spin_on_each_atom": {"HSE06": 0.034, "DD-PBE0": 0.038, "r²SCAN": 0.063, "PBEsol": 0.083}, "spin_in_its_sphere_in_HSE06": {"s": 0.001, "p": 0.031}, "isotropic_a_MHz": {"HSE06": -4.95, "DD-PBE0": -4.82, "r²SCAN": -9.54, "PBEsol": -4.59}, "core's_part_of_a_in_HSE06_MHz": 5.04, "axial_b_MHz": {"HSE06": -6.31, "DD-PBE0": -6.91, "r²SCAN": -10.8, "PBEsol": -13.0}, "principal_values_in_HSE06_MHz": [-17.6, 1.38, 1.33], "axis_of_b_in_HSE06": "-0.20 -0.46 0.86", "quadrupole_coupling_eQVzz/h_MHz": {"HSE06": 0.72, "DD-PBE0": 0.7, "r²SCAN": 0.77, "PBEsol": 0.74}, "η_in_HSE06": 0.45}, {"nucleus": "¹⁷⁷Hf", "count": 1, "place_Å": "0.67 -1.06 -3.90", "from_the_nearest_atom_with_the_most_spin_Å": 4.78, "neighbours": "7 O at 2.04 to 2.27 Å", "spin_on_each_atom": {"HSE06": 0.001, "DD-PBE0": 0.001, "r²SCAN": 0.001, "PBEsol": 0.001}, "spin_in_its_sphere_in_HSE06": {"d": 0.001}, "isotropic_a_MHz": {"HSE06": 1.5, "DD-PBE0": 1.6, "r²SCAN": 1.75, "PBEsol": 0.79}, "axial_b_MHz": {"HSE06": 0.62, "DD-PBE0": 0.67, "r²SCAN": 0.86, "PBEsol": 0.9}, "principal_values_in_HSE06_MHz": [2.73, 0.89, 0.87], "axis_of_b_in_HSE06": "0.36 0.37 0.86"}, {"nucleus": "¹⁷⁷Hf", "count": 1, "place_Å": "3.12 -1.50 -1.74", "from_the_nearest_atom_with_the_most_spin_Å": 3.65, "neighbours": "7 O at 2.01 to 2.26 Å", "spin_on_each_atom": {"HSE06": -0.001, "DD-PBE0": -0.001, "r²SCAN": -0.002, "PBEsol": -0.002}, "spin_in_its_sphere_in_HSE06": {"d": -0.001}, "isotropic_a_MHz": {"HSE06": -1.74, "DD-PBE0": -1.76, "r²SCAN": -2.28, "PBEsol": -2.63}, "axial_b_MHz": {"HSE06": 0.03, "DD-PBE0": 0.03, "r²SCAN": 0.03, "PBEsol": 0.03}, "principal_values_in_HSE06_MHz": [-1.8, -1.74, -1.67]}], "agreement_between_methods": {"about": "Each is against HSE06. The overlap is 1 − Σ|s − s′|/Σ(|s| + |s′|) over all atoms, and is 1 where their spins are the same. The counts and the mean are over the shells above that have a principal value of 5 MHz or more in HSE06, and the mean is of the changes' sizes, in the principal value whose axis lies nearest to that of HSE06's largest. DD-PBE0 has nearly HSE06's share of exact exchange in this host, so their agreement is little test.", "DD-PBE0": {"overlap_of_the_atoms'_spins": 0.98, "shells_with_the_same_sign_of_a": "6 of 6", "same_strongest_shell": true, "mean_change_in_the_largest_principal_value_percent": 3}, "r²SCAN": {"overlap_of_the_atoms'_spins": 0.89, "shells_with_the_same_sign_of_a": "6 of 6", "same_strongest_shell": true, "mean_change_in_the_largest_principal_value_percent": 28}, "PBEsol": {"overlap_of_the_atoms'_spins": 0.71, "shells_with_the_same_sign_of_a": "6 of 6", "same_strongest_shell": true, "mean_change_in_the_largest_principal_value_percent": 32}}, "host_crystal": {"space_group": "P2_1/c", "primitive_cell_Å": ["5.1136 0.0000 -0.0068", "0.0000 5.1816 0.0000", "-0.8647 0.0000 5.2237"], "supercell_matrix": [[-1, 2, -1], [1, 2, 1], [2, -1, -1]], "nearest_image_Å": 12.4}, "run_times": ["a rough start in PBEsol or PBEsol+U, an HSE06 relaxation, and the couplings in HSE06 and then in the three other methods, in VASP (144 atoms): 6,955 s on 16 vCPUs (Intel Xeon)."]}